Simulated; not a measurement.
{"fragment": "Al(N(CH3)2)Br", "formula": "AlC2H6NBr", "face": "D0₂₃-ZrAl₃(110)", "about": "Part of a network of reactions for the thermal atomic layer deposition of ZrAl3 on itself. The slab was cut from the crystal at rev-vdW-DF2's lattice (a = 4.007, c = 17.296 Å), and is 8.6 Å thick, with its lowest 57% of atoms held and Al outermost. In rev-vdW-DF2 it had the lowest surface energy of 26 endings of 5 low-index faces that aren't polar, each in its smallest cell, at chemical potentials midway between those of the film's equilibria with its two neighbouring solids. In rev-vdW-DF2's tests of this slab with Cl, CO and an adatom, a finer k-mesh than the energies' moved an energy of adsorption by up to 0.03 eV (1.9%), a wider cell (where the site was the same) by 0.01 eV (0.7%), and more held layers by 0.05 eV (3.6%), where the percentages are of those energies' mean size. The film is taken to be this form of the crystal, though it may grow in another, or be amorphous.", "method": "Plane-wave PAW DFT. rev-vdW-DF2 made the structures and vibrations, from starts that learned potentials proposed, and r²SCAN+rVV10, optB88-vdW and RPBE are single points on those structures. optB88-vdW is close kin to rev-vdW-DF2, so their agreement shows little, and RPBE has no dispersion, so it binds large fragments too weakly. A star marks what is adsorbed. Each fragment is alone in its cell on a clean face, where a film that grows is crowded and rough. Energies are electronic, with no zero-point energy unless they say so. The slab is Al66Zr18, with its lowest 48 atoms held, in a cell of 1.47 nm² by 25 Å, with a dipole correction. Its k-mesh is 2×2 shifted for structures and 3×3 shifted for energies, which are extrapolated from a Gaussian smearing of 0.2 eV. Each energy had a search for lower electronic states. rev-vdW-DF2's also tested for a magnet, and the other methods have spin only where it found one. Free molecules and solids were relaxed in rev-vdW-DF2 too, in cells and meshes of their own, and each method has one cutoff for them and the slab. Atoms count as bonded within 1.22 times the sum of their covalent radii plus 0.1 Å, and hollows of different stacking aren't told apart. Wavenumbers are with the slab held still, so by the reduced mass the stretch of a bond to one of its atoms is too low, by up to about half where that atom is much the lighter.", "search": "The learned potential PET-MAD relaxed 112 starts, which were made by docking it at random sites. It then tried 96 changes to the lowest. Another learned potential relaxed 144 more starts. DFT relaxed 4 of the proposed structures.", "known_errors": ["Against 9 binding energies of H, O and small molecules on Ru, Rh and Ir, derived from measurements, the mean absolute error was 0.33 eV (29% of the mean size) in rev-vdW-DF2, 0.49 (43%) in r²SCAN+rVV10, 0.33 (29%) in optB88-vdW and 0.29 (25%) in RPBE. In rev-vdW-DF2, all of them were too strong. RPBE's error is mostly that of NH₃ and two alkanes, which it binds too weakly or not at all. In rev-vdW-DF2, 7 differences between them of over 0.2 eV (0.61 on average) were 25% off, and 100% had the right sign. So rev-vdW-DF2 missed our pass mark (0.2 eV and 25%, with differences under 50% off and 85% right in sign). Trends between faces are barely tested. No measured case had a halogen, a precursor or a large ligand, or was on Mo or a compound.", "In all 26 whole reactions that were checked against tabulated enthalpies (of metal halides, carbonyls and RuO₄), all four methods put the way from the gaseous precursor to the film too far uphill, by a mean 1.6 to 1.9 eV a molecule (47% to 57% of the mean size). Their spread doesn't show this error, and how it's shared among the steps is unknown.", "A random 75 early fragments were searched again, about three times as hard and from another seed. In rev-vdW-DF2 that found a state over 0.1 eV lower (3% of a mean formation energy) in 6 of them, by at most 0.8 eV. The larger ones among them had had about 50 to 65 starts on PET-MAD, where later ones have 112."], "first_starts_that_became_something_else_on_PET-MAD": {"Al(N(CH3)2)* + Br*": 2}, "formation_energy_eV": {"reaction": "Al(solid) + HBr(g) + 2 CH4(g) + NH3(g) → Al(N(CH3)2)Br* + 3 H2(g)", "rev-vdW-DF2": -1.45, "r²SCAN+rVV10": -1.32, "optB88-vdW": -1.65, "RPBE": -0.1, "range": "1.55 eV, 137% of their mean size (0.33 eV without RPBE)", "signs": "agree"}, "in_rev-vdW-DF2": {"bonded": "Al to 4 Al and 1 Zr; N to 1 Al", "bonds_to_the_slab_Å": {"Al1–Zr(s)": [2.74], "Al1–Al(s)": [2.8, 2.9, 3.02, 3.09], "N7–Al(s)": [2.03]}, "own_bonds_Å": {"Al1–Br2": 2.33, "Al1–N7": 1.96, "C3–N7": 1.48, "N7–C8": 1.48}, "bader_charge_e": -0.65, "bader_charges_e": {"Al1": 1.03, "Br2": -0.78, "C3": 0.29, "N7": -1.52, "C8": 0.28}, "work_function_eV": {"clean": 4.21, "with_it": 4.17}, "d_band_centre_of_the_bonded_atoms_when_clean_eV": 1.24, "largest_move_of_a_slab_atom_Å": 0.23, "poses_and_their_eV_above_it_on_the_structures_mesh": [["Al to 4 Al and 1 Zr; N to 1 Al", 0.0], ["Al to 4 Al and 1 Zr; N to 1 Al", 0.1]], "structure_Å": "Al1 0.00 0.00 1.23; Br2 1.35 0.21 3.12; C3 -2.19 1.31 2.64; H4 -1.72 1.24 3.63; H5 -3.28 1.40 2.76; H6 -1.83 2.23 2.15; N7 -1.86 0.12 1.82; C8 -2.35 -1.09 2.51; H9 -1.90 -1.17 3.51; H10 -2.09 -2.00 1.94; H11 -3.45 -1.06 2.63; Zr(s) 0.27 -0.19 -1.50; Al(s) 2.76 -0.67 0.01; Al(s) 0.74 -2.67 0.04; Al(s) -2.44 0.30 -0.11; Al(s) -0.29 2.43 -0.34"}, "run_times": ["a search for a fragment's poses with the learned potential PET-MAD (95 atoms): 603 s on 16 vCPUs (AMD EPYC).", "relaxations with a learned potential, and not DFT (95 atoms): 31 s on one shared H100.", "rev-vdW-DF2 relaxation of a slab, 5 runs (84 to 95 atoms): 34 to 164 s each on 16 vCPUs (AMD EPYC, Intel Xeon).", "rev-vdW-DF2 single point on a slab, with a search for lower electronic states, 3 runs (84 to 95 atoms): 63 to 320 s each on 16 vCPUs (AMD EPYC, Intel Xeon).", "r²SCAN+rVV10 single point on a slab, with a search for lower electronic states, 2 runs (84 to 95 atoms): 99 to 104 s each on 16 vCPUs (AMD EPYC).", "optB88-vdW single point on a slab, with a search for lower electronic states, 2 runs (84 to 95 atoms): 40 to 56 s each on 16 vCPUs (AMD EPYC).", "RPBE single point on a slab, with a search for lower electronic states, 2 runs (84 to 95 atoms): 31 to 49 s each on 16 vCPUs (AMD EPYC, Intel Xeon).", "rev-vdW-DF2 force constants of an adsorbate by finite differences in the DFT code, 2 runs (95 atoms): 363 to 1,542 s each on 16 vCPUs (AMD EPYC, Intel Xeon)."]}